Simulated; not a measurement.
{"formula": "ZrTe5", "space_group": "Cmcm", "property": "vacancy", "of": {"defect": "Zr vacancy", "charge": 0}, "method": {"name": "r²SCAN+rVV10 supercell, relaxed in a fixed cell", "program": "dft", "known_error": "In 25 pure metals the vacancy's energy was 0.3 eV from the measured one on average and up to 1.1 eV off; no alloy or metallic compound was checked, and of magnetic compounds only two oxides, whose O vacancies were 0.3 and 0.9 eV too high."}, "notes": ["The values leave out spin–orbit coupling."], "caution": "The crystal's structure or ground state is in some doubt; see the notes after the results.", "structure": {"cell": {"a": 4.022, "b": 14.792, "c": 13.675}, "sites": [["Zr", "4c", 0, 0.1821, 0.25], ["Te", "4c", 0, 0.8324, 0.25], ["Te", "8f", 0, 0.2888, 0.0656], ["Te", "8f", 0, 0.4319, 0.6493]], "relaxed_in": "r²SCAN+rVV10", "starting_structure": "a calculated one from the Materials Project"}, "values": {"formation_energy_with_its_atom_put_in_its_element_eV": null, "element_as": null, "change_of_net_moment_muB": null}, "ground_state": {"method": "r²SCAN+rVV10", "program": "dft", "energy_above_hull_meV_per_atom": 0, "magnetic_order": "none"}, "notes_on_the_results": {"notes": ["Its energy isn't settled. The electrons or holes that it frees crowd the bands of so small a supercell, which can make its energy far too high. In a supercell of 60 atoms that repeats every 12.5 Å, the calculation gave 5.09 eV for the vacancy, against ω-Zr (space group P6/mmm, lower in r²SCAN+rVV10 than its usual form). The vacancy is set against the supercell relaxed without it, which lies 0.02 eV above the undistorted crystal. A lone vacancy's energy in this crystal may be very different, so nothing here counts as a value. A learned potential (PET-OMat) gave DFT its first guess.", "The remaining notes are on the crystal's structure and ground state.", "The ground state's bands, in r²SCAN+rVV10, touch or overlap only slightly, and that functional can close a real gap."]}, "run_times": {"this_property": ["The learned potential PET-OMat, relaxations of a supercell with a vacancy (59 atoms, 1 defect position): 26 s on 16 vCPUs (AMD EPYC).", "r²SCAN+rVV10 relaxation in a fixed cell, 3 runs (8 k-points): from 73 s (60 atoms, 7 steps) to 2.6 min (59 atoms, 9 steps) on 16 vCPUs (AMD EPYC), summing to 5.1 min.", "r²SCAN+rVV10 single point, 8 runs: from 8 s (12 atoms, 135 k-points) to 4.1 min (59 atoms, 8 k-points, spin-polarised) on 16 vCPUs, summing to 16 min.", "r²SCAN+rVV10 single point (12 atoms, 40 k-points): 16 s on 4 vCPUs (Intel Xeon).", "Together these used 5.6 vCPU-hours.", "Its runs, timed or not, include those on the perfect crystal, but not any shared ones behind its element's energy."]}}